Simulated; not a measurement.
{"formula": "Ba3SrNb2O9", "space_group": "P6_3/m", "property": "spin–orbit splittings at the band edges", "method": {"name": "r²SCAN with spin–orbit coupling", "program": "dft", "known_error": "In our tests on 11 semiconductors with no atom heavier than tellurium, r²SCAN's split-off energies were typically 5% under the measured ones (in Carrier and Wei, arXiv:cond-mat/0403409), while its gaps are usually too narrow, and its spin splittings have had only one test against measurement (Sakano et al., arXiv:1205.3005)."}, "notes": ["The bands, and so the gap, were made self-consistent with spin–orbit coupling, with no atom moved.", "The crystal has an inversion, which with time reversal keeps every level twofold, so no band's spins are split.", "Coordinates of k are in the reciprocal axes of the conventional cell.", "The remaining notes are on the crystal's structure and ground state.", "In a wide-gap oxide of Ti, V, Nb, Ta, Mo or W, the gap in r²SCAN is typically 0 to 15% below the measured edge of absorption, by our tests."], "structure": {"cell": {"a": 6.077, "c": 15.499}, "sites": [["Ba", "2a", 0, 0, 0.25], ["Ba", "4f", "1/3", "2/3", 0.122], ["Sr", "2b", 0, 0, 0], ["Nb", "4f", "1/3", "2/3", 0.654], ["O", "6h", 0.4754, 0.0425, 0.25], ["O", "12i", 0.1156, 0.354, 0.5993]], "relaxed_in": "r²SCAN", "starting_structure": "a measured one from the Crystallography Open Database"}, "values": {"r²SCAN_gap_without_the_coupling_eV": 4.12, "r²SCAN_gap_with_the_coupling_eV": 4.11, "valence_top_at": "near k = (0.08, 0.04, 0)", "conduction_bottom_at": "Γ", "valence_spin_splitting_meV": 0, "valence_spin_splitting_coefficient_α_eV_Å": 0, "conduction_spin_splitting_meV": 0, "conduction_spin_splitting_coefficient_α_eV_Å": 0}, "ground_state": {"method": "r²SCAN", "program": "dft", "energy_above_hull_meV_per_atom": 0, "magnetic_order": "none"}, "notes_on_the_results": {"notes": ["Without the coupling, the conduction edge at Γ has three levels within 160 meV. With it, the second pair of levels there lies 157 meV higher than the first, and the third 201 meV higher. The closest fit to one threefold level has a split-off energy of 86 meV. That doesn't count as a value, since without the coupling another level lies only 72 meV beyond them, and may be among those pairs.", "Without the coupling, the valence edge isn't a threefold level that lies clear of the other bands, so it gets no split-off energy."]}, "run_times": {"this_property": ["r²SCAN+SOC single point with band energies (30 atoms, 32 k-points, with a search for the band edges over many further k-points): 24 s on 16 vCPUs (AMD EPYC)."]}}